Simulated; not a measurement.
{"fragment": "CHC", "formula": "C2H", "face": "CoSi(100)", "about": "Part of a network of reactions for the thermal atomic layer deposition of CoSi on itself. The slab was cut from the crystal at rev-vdW-DF2's lattice (a = 4.419 Å), and is 7.5 Å thick, with its lowest 50% of atoms held and Co and Si outermost. In rev-vdW-DF2 it had the lowest surface energy, by only 1 to 3%, of 29 endings of 6 low-index faces that aren't polar, each in its smallest cell, at chemical potentials midway between those of the film's equilibria with its two neighbouring solids. In rev-vdW-DF2's tests of this slab with Cl, CO and an adatom, a finer k-mesh than the energies' moved an energy of adsorption by up to 0.008 eV (0.5%), a wider cell (where the site was the same) by 0.005 eV (0.3%), and more held layers by 0.01 eV (0.7%), where the percentages are of those energies' mean size. The clean slab has no moment in rev-vdW-DF2, but r²SCAN+rVV10 has a magnetic state that is 20 meV an atom lower, which isn't used.", "method": "Plane-wave PAW DFT. rev-vdW-DF2 made the structures and vibrations, from starts that learned potentials proposed, and r²SCAN+rVV10, optB88-vdW and RPBE are single points on those structures. optB88-vdW is close kin to rev-vdW-DF2, so their agreement shows little, and RPBE has no dispersion, so it binds large fragments too weakly. A star marks what is adsorbed. Each fragment is alone in its cell on a clean face, where a film that grows is crowded and rough. Energies are electronic, with no zero-point energy unless they say so. The slab is Co48Si48, with its lowest 48 atoms held, in a cell of 1.17 nm² by 22.5 Å, with a dipole correction. Its k-mesh is 2×2 shifted for structures and 3×3 for energies, which are extrapolated from a Gaussian smearing of 0.2 eV. Each energy had a search for lower electronic states. rev-vdW-DF2's also tested for a magnet, and the other methods have spin only where it found one. Free molecules and solids were relaxed in rev-vdW-DF2 too, in cells and meshes of their own, and each method has one cutoff for them and the slab. Atoms count as bonded within 1.22 times the sum of their covalent radii plus 0.1 Å, and hollows of different stacking aren't told apart. Wavenumbers are with the slab held still, so by the reduced mass the stretch of a bond to one of its atoms is too low, by up to about half where that atom is much the lighter.", "search": "The learned potential PET-MAD relaxed 40 starts, which were made by docking it at random sites. It then tried 16 changes to the lowest. Another learned potential relaxed 96 more starts. DFT relaxed 5 of the proposed structures.", "known_errors": ["Against 9 binding energies of H, O and small molecules on Ru, Rh and Ir, derived from measurements, the mean absolute error was 0.33 eV (29% of the mean size) in rev-vdW-DF2, 0.49 (43%) in r²SCAN+rVV10, 0.33 (29%) in optB88-vdW and 0.29 (25%) in RPBE. In rev-vdW-DF2, all of them were too strong. RPBE's error is mostly that of NH₃ and two alkanes, which it binds too weakly or not at all. In rev-vdW-DF2, 7 differences between them of over 0.2 eV (0.61 on average) were 25% off, and 100% had the right sign. So rev-vdW-DF2 missed our pass mark (0.2 eV and 25%, with differences under 50% off and 85% right in sign). Trends between faces are barely tested. No measured case had a halogen, a precursor or a large ligand, or was on Mo or a compound.", "A random 75 early fragments were searched again, about three times as hard and from another seed. In rev-vdW-DF2 that found a state over 0.1 eV lower (3% of a mean formation energy) in 6 of them, by at most 0.8 eV. The larger ones among them had had about 50 to 65 starts on PET-MAD, where later ones have 112."], "formation_energy_eV": {"reaction": "2 CH4(g) → CHC* + 3.5 H2(g)", "rev-vdW-DF2": 3.26, "r²SCAN+rVV10": 3.51, "optB88-vdW": 3.22, "RPBE": 3.77, "range": "0.55 eV, 16% of their mean size (0.29 eV without RPBE)", "signs": "agree"}, "in_rev-vdW-DF2": {"bonded": "C to 1 Co and 1 Si; C to 1 Co", "bonds_to_the_slab_Å": {"C1–Si(s)": [1.83], "C1–Co(s)": [2.01], "C2–Co(s)": [1.96]}, "own_bonds_Å": {"C1–C2": 1.28, "C2–H3": 1.08}, "bader_charge_e": -0.98, "bader_charges_e": {"C1": -0.87, "C2": -0.23, "H3": 0.12}, "work_function_eV": {"clean": 4.79, "with_it": 4.68}, "d_band_centre_of_the_bonded_atoms_when_clean_eV": -1.05, "largest_move_of_a_slab_atom_Å": 0.2, "wavenumbers_cm-1": "107 286 295 462 485 660 803 1701 3197", "poses_and_their_eV_above_it_on_the_structures_mesh": [["C to 1 Co and 1 Si; C to 1 Co", 0.0], ["C to 2 Co and 1 Si; C to 1 Co and 1 Si", 0.06], ["C to 2 Co and 2 Si; C to 2 Co", 0.06], ["C to 2 Co and 1 Si (×2)", 0.14]], "structure_Å": "C1 0.00 0.00 1.53; C2 -0.52 1.05 2.04; H3 -0.89 1.54 2.94; Si(s) 0.67 -0.92 0.10; Co(s) -0.43 1.35 0.11"}, "run_times": ["a search for a fragment's poses with the learned potential PET-MAD (99 atoms): 186 s on 16 vCPUs (AMD EPYC).", "relaxations with a learned potential, and not DFT (99 atoms): 9 s on one shared H100.", "rev-vdW-DF2 relaxation of a slab, 6 runs (96 to 99 atoms): 26 to 135 s each on 16 vCPUs (AMD EPYC, Intel Xeon).", "rev-vdW-DF2 single point on a slab, with a search for lower electronic states, 4 runs (96 to 99 atoms): 20 to 707 s each on 16 vCPUs (AMD EPYC).", "r²SCAN+rVV10 single point on a slab, with a search for lower electronic states, 2 runs (96 to 99 atoms): 140 to 230 s each on 16 vCPUs (AMD EPYC).", "optB88-vdW single point on a slab, with a search for lower electronic states, 2 runs (96 to 99 atoms): 38 to 106 s each on 16 vCPUs (AMD EPYC).", "RPBE single point on a slab, with a search for lower electronic states, 2 runs (96 to 99 atoms): 33 to 57 s each on 16 vCPUs (AMD EPYC).", "rev-vdW-DF2 force constants of an adsorbate by finite differences in the DFT code (99 atoms): 453 s on 16 vCPUs (AMD EPYC)."]}